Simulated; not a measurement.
{"formula": "BaGa2O3S", "space_group": "Imm2", "property": "effective masses", "method": {"name": "r²SCAN without spin–orbit coupling or phonons, as the bare bands' conductivity masses, averaged over each edge's carriers at 300 K", "program": "The DFT code and BoltzTraP2 26.3.1"}, "notes": ["A carrier's mass is the harmonic mean over directions.", "The distance to the next band is the least at one k-point, among the states within 0.1 eV of the edge.", "Coordinates of k are in the reciprocal axes of the conventional cell.", "The remaining notes are on the crystal's structure and ground state.", "The gap in r²SCAN is typically 20 to 30% too narrow, by our tests."], "caution": "Some of these results are doubtful; see the notes after them.", "structure": {"cell": {"a": 8.958, "b": 9.914, "c": 5.508}, "sites": [["Ba", "2a", 0, 0, 0], ["Ba", "2b", 0, 0.5, 0.3277], ["Ga", "8e", 0.195, 0.1878, 0.488], ["O", "4d", 0, 0.2013, 0.388], ["O", "8e", 0.2178, 0.1717, 0.8188], ["S", "4c", 0.3041, 0, 0.3302]], "relaxed_in": "r²SCAN", "starting_structure": "a calculated one, made by putting other elements into a structure from the Materials Project or the Crystallography Open Database and relaxing it with the learned potential PET-OMat"}, "values": {"electron_mass_mₑ": 0.37, "electron_masses_by_direction_mₑ": {"along c": 0.36, "along b": 0.36, "along a": 0.4}, "electron_density_of_states_mass_mₑ": 0.36, "effective_density_of_conduction_states_at_300_K_per_cm3": 5.5e+18, "conduction_bottom_at": "Γ", "distance_to_the_next_conduction_band_eV": 1.73, "hole_mass_mₑ": 5.9, "hole_masses_by_direction_mₑ": {"along a": 2.7, "along c": 13, "along b": 18}, "hole_density_of_states_mass_mₑ": 12, "effective_density_of_valence_states_at_300_K_per_cm3": 1e+21, "valence_top_at": "near k = (0.63, 0.27, 0.01)", "distance_to_the_next_valence_band_eV": 0.11}, "ground_state": {"method": "r²SCAN", "program": "dft", "energy_above_hull_meV_per_atom": 14, "magnetic_order": "none"}, "notes_on_the_results": {"notes": ["HSE06 puts the valence top at Γ, so the holes' masses may differ from these."], "on_the_method": {"known_error": "We have no test on bands as narrow as its holes', whose masses depend strongly on the functional, and whose real carriers often hop as small polarons, while in our tests the electrons' masses of 12 semiconductors were 8% off HSE06's."}}, "run_times": {"this_property": ["r²SCAN single point with band energies, 3 runs (14 atoms, 45 k-points): from 8 s (bands at 1 k-point) to 45 s (bands at 51 k-points) on 4 vCPUs, summing to 74 s.", "r²SCAN single point with band energies, 4 runs (14 atoms, 45 k-points): from 28 s (bands at 201 k-points) to 48 s (bands at 320 k-points) on 16 vCPUs, summing to 2.6 min.", "BoltzTraP2, band interpolation and Boltzmann transport (14 atoms, 4 bands, 400 irreducible k-points): 21 s on 4 vCPUs (AMD EPYC).", "Together these used 47 vCPU-minutes."]}}